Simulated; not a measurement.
{"formula": "K2TaO3F", "space_group": "I4mm", "property": "refractive index and optical absorption", "method": {"name": "r²SCAN by independent particles, moved to HSE06's gap, without excitons, local fields, phonons or spin–orbit coupling", "program": "dft", "known_error": "In our tests on 54 crystals with direct gaps over 1.2 eV, it missed the refractive index measured below the gap by 3% on average, while Abbe numbers were about a quarter too high, and absorption near the edge was often only half the measured."}, "notes": ["The onsets share the error of HSE06's gap. In our tests on 25 oxides of early transition metals to which it gave 2 to 4 eV, HSE06 missed the measured gap, mostly an edge of absorption, by 0.4 eV on average, and was usually too wide.", "The remaining notes are on the crystal's structure and ground state.", "The gap in r²SCAN is typically 20 to 30% too narrow, by our tests."], "caution": "Some of these results are doubtful; see the notes after them.", "values": {"refractive_index_at_long_wavelengths": 1.78, "electronic_permittivity": 3.17, "refractive_index_at_589_nm": 1.81, "refractive_index_at_589_nm_by_polarisation": {"across c": 1.83, "along c": 1.77}, "birefringence_at_long_wavelengths": 0.051, "birefringence_at_589_nm": 0.064, "abbe_number": 34, "onset_of_direct_absorption_at_1_per_μm_eV": 4.72, "onset_above_band_gap_eV": 0.88, "onset_of_direct_absorption_at_10_per_μm_eV": 4.79, "direct_absorption_at_589_nm_per_μm": 0, "efficiency_of_an_ideal_solar_cell_0.5_μm_thick_by_direct_absorption_percent": 0.0}, "structure": {"cell": {"a": 3.95, "c": 13.702}, "sites": [["K", "2a", 0, 0, 0], ["K", "2a", 0, 0, 0.3084], ["Ta", "2a", 0, 0, 0.6465], ["O", "2a", 0, 0, 0.513], ["O", "4b", 0, 0.5, 0.1631], ["F", "2a", 0, 0, 0.809]], "relaxed_in": "r²SCAN", "starting_structure": "a calculated one, made by putting other elements into a structure from the Materials Project or the Crystallography Open Database and relaxing it with the learned potential PET-OMat"}, "ground_state": {"method": "r²SCAN", "program": "dft", "energy_above_hull_meV_per_atom": 4, "magnetic_order": "none"}, "notes_on_the_results": {"notes": ["Every transition is moved up by 1.00 eV, which makes the least direct gap 4.72 eV, as in HSE06. The band gap in HSE06 is 3.84 eV, and without phonons nothing is absorbed between the two.", "The transition across r²SCAN's least direct gap, at Γ, is allowed: its Kane energy 2|p|²/m is 4.94 eV, as a mean over polarisations (7.4 across c and 0.00 along c). That is summed over the 2 transitions within about 0.03 eV of the lowest.", "Some polarisation reaches 1 per μm at 4.72 eV, and at 6.57 eV all of them do, a spread of 1.85 eV. By axis, it is first reached at 4.72 eV across c and 6.57 eV along c.", "Up to 12 eV, the mean ε₂, smoothed by 0.1 eV, has a peak of 6.5 at 7.2 eV.", "Spin–orbit coupling, which is left out, narrows the least direct gap by 0.10 eV, and may move the onsets by as much."]}, "run_times": {"this_property": ["HSE06 single point with band energies (7 atoms, 147 k-points, bands at 3 k-points): 16 s on 16 vCPUs (Intel Xeon).", "r²SCAN single point with independent-particle optics (7 atoms, 147 k-points, 56 bands, k·p interpolation between the k-points): 17 s on 4 vCPUs (Intel Xeon).", "r²SCAN single point with independent-particle optics (7 atoms, 147 k-points, 1 k-point for the optics, 19 empty bands): 9 s on 4 vCPUs (Intel Xeon).", "Together these used 6.0 vCPU-minutes."]}}